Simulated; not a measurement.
{"formula": "GaAlN2", "space_group": "I-42d", "property": "spin–orbit splittings at the band edges", "method": {"name": "r²SCAN with spin–orbit coupling", "program": "dft", "known_error": "In our tests on 11 semiconductors with no atom heavier than tellurium, r²SCAN's split-off energies were typically 5% under the measured ones (in Carrier and Wei, arXiv:cond-mat/0403409), while its gaps are usually too narrow, and its spin splittings have had only one test against measurement (Sakano et al., arXiv:1205.3005)."}, "notes": ["The bands, and so the gap, were made self-consistent with spin–orbit coupling, with no atom moved.", "The remaining notes are on the crystal's structure and ground state.", "The gap in r²SCAN is typically 20 to 30% too narrow, by our tests."], "caution": "The crystal's structure or ground state is in some doubt; see the notes after the results.", "structure": {"cell": {"a": 4.432, "c": 8.871}, "sites": [["Ga", "4a", 0, 0, 0], ["Al", "4b", 0, 0, 0.5], ["N", "8d", 0.2626, 0.25, 0.125]], "relaxed_in": "r²SCAN", "starting_structure": "a calculated one from the Alexandria database"}, "values": {"r²SCAN_gap_without_the_coupling_eV": 3.43, "r²SCAN_gap_with_the_coupling_eV": 3.43, "valence_top_at": "Γ", "conduction_bottom_at": "Γ", "valence_spin_splitting_meV": 0, "valence_spin_splitting_coefficient_α_eV_Å": "under 0.05", "conduction_spin_splitting_meV": 0, "conduction_spin_splitting_coefficient_α_eV_Å": "under 0.05"}, "ground_state": {"method": "r²SCAN", "program": "dft", "energy_above_hull_meV_per_atom": 14, "magnetic_order": "none"}, "notes_on_the_results": {"notes": ["Without the coupling, the valence edge at Γ has three levels within 35 meV. With it, the second pair of levels there lies 31 meV lower than the first, and the third 43 meV lower. The closest fit to one threefold level has a split-off energy of 16 meV. That doesn't count as a value, since unrelated levels can fit so small an energy by chance.", "Without the coupling, the conduction edge isn't a threefold level that lies clear of the other bands, so it gets no split-off energy.", "Spins at the valence edge: the band's two branches lie within 1 meV of each other. Near Γ they have no splitting that is linear in k, or one with a coefficient under 0.05 eV Å.", "Spins at the conduction edge: the band's two branches lie within 1 meV of each other. Near Γ they have no splitting that is linear in k, or one with a coefficient under 0.05 eV Å.", "The remaining notes are on the crystal's structure and ground state.", "Another structure of this formula, one from the Materials Project in space group P3m1, lies 6 meV per atom below the crystal."]}, "run_times": {"this_property": ["r²SCAN+SOC single point with band energies (8 atoms, 5×5×5 k-mesh, with a search for the band edges over many further k-points): 8 s on 16 vCPUs (AMD EPYC)."]}}